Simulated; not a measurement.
{"formula": "Ga2S3", "space_group": "Imm2", "property": "point defect", "of": {"defect": "Zn on Ga's site"}, "method": {"name": "HSE06 supercell at one k-point, with the atoms held where r²SCAN left them after a search in PBEsol, and corrected for its size", "program": "VASP 6.6.1, with our DFT code for the band gap and the permittivities, and pydefect 0.10.1 for the correction", "known_error": "Only two deep acceptors' levels were checked, which were 0.06 and 0.13 eV deeper than measured; it binds localised holes less deeply than our study in r²SCAN, by up to 2 eV in the widest gaps."}, "notes": ["Charges from +1 to −1 were calculated, in a supercell of 50 atoms whose images lie 11.1 Å apart. There, at one mean-value k-point, away from Γ, VASP relaxed seven defect structures with PBEsol, and then, with r²SCAN, the best at each charge that the defect held. A relaxation stops, often at its first step in the second functional, once it is predicted to gain under 4 meV more in the first or 8 meV in the second, and that gain is counted. One that runs out of steps may have up to 50 meV left. The size correction (after Kumagai and Oba) uses a static permittivity of 7.8 to 11.1 by axis.", "Only the nearest neighbours are listed, so longer bonds may be left out.", "The remaining notes are on the crystal's structure and ground state.", "The gap in r²SCAN is typically 20 to 30% too narrow, by our tests."], "caution": "Some of these results are doubtful; see the notes after them.", "structure": {"cell": {"a": 3.677, "b": 11.139, "c": 5.365}, "sites": [["Ga", "4d", 0, 0.1592, 0], ["S", "2a", 0, 0, 0.2434], ["S", "4d", 0, 0.3337, 0.236]], "relaxed_in": "r²SCAN", "starting_structure": "a calculated one from the Alexandria database"}, "values": {"host_band_gap_eV": 2.58, "stable_charges": [0, -1], "further_charges_may_be_stable": true, "transition_levels": [{"charges": "0/-1", "above_valence_band_eV": 0.56, "below_conduction_band_eV": 2.02}]}, "ground_state": {"method": "r²SCAN", "program": "our DFT code", "energy_above_hull_meV_per_atom": 0, "magnetic_order": "none"}, "notes_on_the_results": {"notes": ["VASP then ran HSE06 on three of the defect's structures and on the perfect cell, with the atoms held. Those are the states that were stable in r²SCAN or might become so, and the hybrid hasn't tested any other charge. The valence-band top is the perfect cell's highest level, moved by r²SCAN's step from its k-point to the true top, and the gap of 2.6 eV is HSE06's by our DFT code.", "As the Fermi level rises through the gap, the defect's charge goes from 0 to −1. (0/−1) lies 0.56 eV above the valence-band top and 2.02 eV below the conduction-band bottom. No positive state was found to be stable in the gap (but no starting structure put a second hole into the first one's distortion).", "Counting from the valence-band top, the study from r²SCAN's energies, in the same gap, has (0/−1) at 0.82 eV. That study's energy at a charge of 0 isn't plain r²SCAN's, whose self-interaction tends to spread a carrier. The trapped hole's energy is taken from its orbital, as calculated in the same structure without that carrier.", "At a charge of −1, it has 4 S at 2.23 to 2.36 Å, where Ga had 4 S at 2.20 to 2.32 Å. At a charge of 0, with one unpaired electron and 83% of the atoms' spin on two S, it has 4 S at 2.30 to 2.34 Å, where Ga had 4 S at 2.20 to 2.32 Å.", "With self-interaction taken out, the study in r²SCAN traps a hole 0.82 eV from the valence-band top, at a charge of 0. Methods can differ by half an eV or more on such a carrier, even on one structure.", "HSE06 often makes so wide a gap too narrow, by a few tenths of an eV or, in the widest, by over 2 eV, so levels may lie further from one edge or both than is given, and one just inside the true gap may be missed.", "Another form of this crystal is 3 meV per atom lower, so this one may be unstable to a distortion that this supercell can't hold."]}, "run_times": {"this_property": ["Our DFT code, r²SCAN single point (5 atoms, 72 k-points): 5 s on 4 vCPUs (AMD EPYC).", "Our DFT code, HSE06 single point with band energies (5 atoms, 72 k-points, bands at 2 k-points): 21 s on 16 vCPUs (AMD EPYC).", "Our DFT code, r²SCAN single point with band energies (5 atoms, 243 k-points, bands at 4 k-points): 7 s on 4 vCPUs (AMD EPYC).", "Our DFT code, r²SCAN DFPT Γ-point phonons, permittivity and Born charges with their ground state (5 atoms, 128 k-points, further k-points of its own for the field's response): 19 s on 16 vCPUs (AMD EPYC).", "pydefect, finite-size charge corrections, 14 runs: 2 to 3 s each on 4 vCPUs, summing to 31 s.", "Its runs, timed or not, include those on the perfect crystal, and the semilocal search for the defect's structures."]}}